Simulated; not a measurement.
{"formula": "TaN", "space_group": "I4_1md", "property": "spin–orbit splittings at the band edges", "method": {"name": "r²SCAN with spin–orbit coupling", "program": "dft", "known_error": "In our tests on 11 semiconductors with no atom heavier than tellurium, r²SCAN's split-off energies were typically 5% under the measured ones (in Carrier and Wei, arXiv:cond-mat/0403409), while its gaps are usually too narrow, and its spin splittings have had only one test against measurement (Sakano et al., arXiv:1205.3005)."}, "notes": ["The bands, and so the gap, were made self-consistent with spin–orbit coupling, with no atom moved.", "Coordinates of k are in the reciprocal axes of the conventional cell.", "The remaining notes are on the crystal's structure and ground state.", "With spin–orbit coupling a gap in r²SCAN is usually too narrow, so it needn't be nearer the real one than the gap without."], "values": {"r²SCAN_gap_without_the_coupling_eV": 0.75, "r²SCAN_gap_with_the_coupling_eV": 0.52, "valence_top_at": "near k = (0.32, 0, 1)", "conduction_bottom_at": "near k = (0.24, 0.24, 0)", "valence_spin_splitting_meV": 300, "conduction_spin_splitting_meV": 180}, "measured": ["Measured on TaN (ε, hexagonal B35): band gap 0 eV (a metal, no gap)."], "structure": {"cell": {"a": 2.901, "c": 10.239}, "sites": [["Ta", "4a", 0, 0, 0], ["N", "4a", 0, 0, 0.4185]], "relaxed_in": "r²SCAN", "starting_structure": "a calculated one from the Alexandria database"}, "ground_state": {"method": "r²SCAN", "program": "dft", "energy_above_hull_meV_per_atom": 60, "magnetic_order": "none"}, "notes_on_the_results": {"notes": ["Without the coupling, neither edge is a threefold level that lies clear of the other bands, so no split-off energy is given.", "Spins at the valence edge: the band's two branches lie 299 meV apart. The edge is a valley away from the k-points at which time reversal makes them meet, so it has no linear coefficient.", "Spins at the conduction edge: the band's two branches lie 183 meV apart. The edge is a valley away from the k-points at which time reversal makes them meet, so it has no linear coefficient.", "The remaining notes are on the crystal's structure and ground state.", "The crystal lies 60 meV per atom above another structure of this formula, a measured one (COD 2106407) in space group P-62m.", "At its size, the gap in r²SCAN is typically 20 to 40% too narrow, by our tests, and can be under half the real one."]}, "run_times": {"this_property": ["r²SCAN+SOC single point with band energies (4 atoms, 400 k-points, with a search for the band edges over many further k-points): 15 s on 4 vCPUs (AMD EPYC)."]}}